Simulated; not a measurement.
{"step": "SiH3OCH(CH3)2* → SiH2OCH(CH3)2* + H*", "face": "C54-TiSi₂(131)", "about": "Part of a network of reactions for the thermal atomic layer deposition of TiSi2 on itself. The slab was cut from the crystal at rev-vdW-DF2's lattice (a = 4.805, b = 8.267, c = 8.541 Å), and is 7.5 Å thick, with its lowest 50% of atoms held and Si and Ti outermost. In rev-vdW-DF2 its surface energy is 10% above that of the lowest face that was tried, (111), at chemical potentials midway between those of the film's equilibria with its two neighbouring solids. In rev-vdW-DF2's tests of this slab with Cl, CO and an adatom, a finer k-mesh than the energies' moved an energy of adsorption by up to 0.01 eV (0.8%), a wider cell (where the site was the same) by 0.008 eV (0.5%), and more held layers by 0.01 eV (0.7%), where the percentages are of those energies' mean size. By rev-vdW-DF2's static energies this ending would take up more Si even at the film's Si-poor limit, so a lone fragment here binds to a face that would probably be partly covered. The film is taken to be this form of the crystal, though it may grow in another, or be amorphous.", "method": "Plane-wave PAW DFT in our DFT code. rev-vdW-DF2 made the structures and vibrations, from starts that learned potentials proposed, and r²SCAN+rVV10, optB88-vdW and RPBE are single points on those structures. optB88-vdW is close kin to rev-vdW-DF2, so their agreement shows little, and RPBE has no dispersion, so it binds large fragments too weakly. A star marks what is adsorbed. Each fragment is alone in its cell on a clean face, where a film that grows is crowded and rough. Energies are electronic, with no zero-point energy unless they say so. The slab is Ti24Si48, with its lowest 36 atoms held, in a cell of 1.11 nm² by 25 Å, with a dipole correction. Its k-mesh is 2×2 shifted for structures and 3×3 shifted for energies, which are extrapolated from a Gaussian smearing of 0.2 eV. Each energy had a search for lower electronic states. rev-vdW-DF2's also tested for a magnet, and the other methods have spin only where it found one. Wavenumbers are with the slab held still, so by the reduced mass the stretch of a bond to one of its atoms is too low, by up to about half where that atom is much the lighter. Reactants and products are each at their lowest found, and apart, from runs that aren't among those timed here. For a metal complex that any cycle doses, a whole silane, H2, O2, O3 and N2O, that is only among the forms in which it lands from the gas. Free molecules and solids were relaxed in rev-vdW-DF2 too, in cells and meshes of their own, and each method has one cutoff for them and the slab. Atoms count as bonded within 1.22 times the sum of their covalent radii plus 0.1 Å, and hollows of different stacking aren't told apart.", "search": "The learned potential PET-MAD began 18 scans and 40 guesses with the bonds half made, and refined the lowest, which it also tried at 24 other places. Another learned potential climbed from 32 copies of the lowest tops. DFT tried 4 of the lowest paths, and a lower one may exist. Moves between sites and conformers are taken to be faster than the step. One calculator jumped between all these structures, which is the likely cause of any warning on its trajectory's energy.", "known_errors": ["Against 15 barriers of small molecules on Ru, Rh, Ir and NiAl, derived from measurements (three are those of functionals that match molecular beams, one of them RPBE), the mean absolute error was 0.41 eV (46% of the mean size) in rev-vdW-DF2, 0.50 (55%) in r²SCAN+rVV10, 0.35 (39%) in optB88-vdW and 0.16 (18%) in RPBE. On average rev-vdW-DF2 put the 7 from the gas 0.56 eV (77%) too low, the 5 splittings on the surface 0.29 eV (31%) too low and the 3 recombinations 0.28 eV (22%) too high. In rev-vdW-DF2, 29 differences between them of over 0.2 eV (0.87 on average) were 58% off, and 86% had the right sign. So rev-vdW-DF2 missed our pass mark (0.2 eV and 25%, with differences under 50% off and 85% right in sign). RPBE met it. Trends between faces are barely tested. No measured case had a halogen, a precursor or a large ligand, or was on Mo or a silicide.", "A random 162 steps were searched again on PET-MAD alone, about three times as hard and from another seed. In rev-vdW-DF2 its top was over 0.1 eV lower (about 14% of a typical barrier) in 24, and that much higher in 11. Only 10 of the lower ones were converged saddles that lead to the products, and those were at most 0.5 eV lower.", "As a test of the program alone, VASP made r²SCAN+rVV10 single points on the same structures for 1099 steps of smaller fragments without spin. Its barriers differed from our DFT code's by a mean 0.004 eV (0.6% of their mean size), and by at most 0.03."], "outcome": "The top is a saddle that was converged on DFT's forces, with a negative curvature along its mode. DFT relaxations from its two sides gave the structures before and after it. Those could stop at 0.05 eV/Å, so either may be a shelf and no true minimum.", "top_above_the_reactants_eV": {"rev-vdW-DF2": 0.0, "r²SCAN+rVV10": 0.01, "optB88-vdW": 0.01, "RPBE": -0.01, "range": "0.02 eV, of values near zero (0.01 eV without RPBE)"}, "top_above_the_free_molecule_eV": {"rev-vdW-DF2": -1.92, "r²SCAN+rVV10": -2.01, "optB88-vdW": -1.88, "RPBE": -0.72, "range": "1.29 eV, 79% of their mean size (0.13 eV without RPBE)", "signs": "agree"}, "reaction_energy_eV": {"rev-vdW-DF2": -0.53, "r²SCAN+rVV10": -0.6, "optB88-vdW": -0.49, "RPBE": -0.55, "range": "0.11 eV, 20% of their mean size (0.11 eV without RPBE)", "signs": "agree"}, "rates": {"about": "By transition-state theory, at kT/h over the highest in free energy of the top and the two sides, with no tunnelling, diffusion or count of equivalent paths. Where two fragments meet, a constant is per site, and is to be multiplied by both coverages. The adsorbate's atoms vibrate harmonically on a rigid slab, with imaginary modes and those under 50 cm⁻¹ raised to that, which understates the entropy of what is loosely bound.", "°C": [200, 300, 400], "forward": "In every method its free energy only falls, so it's at the theory's ceiling of kT/h, about 1e13 per s.", "backward": {"rev-vdW-DF2_zero_point_change_to_the_top_eV": -0.01, "rev-vdW-DF2_prefactor_over_the_top_at_300_°C_per_s": "9.2e+12", "log10_rate_constant_per_s": {"rev-vdW-DF2": [7.1, 8.2, 9.1], "r²SCAN+rVV10": [6.3, 7.6, 8.5], "optB88-vdW": [7.5, 8.5, 9.3], "RPBE": [6.8, 8.0, 8.8], "range": [1.2, 0.9, 0.8], "range_without_RPBE": [1.2, 0.9, 0.8]}}, "from_the_gas": {"about": "Of an ideal gas that is trapped at every collision, and then either leaves or takes this step, on 15 sites a nm².", "collisions_per_site_and_s_at_10_Pa": [8500.0, 7700.0, 7100.0], "log10_chance_per_collision": {"rev-vdW-DF2": [0.0, 0.0, 0.0], "r²SCAN+rVV10": [0.0, 0.0, 0.0], "optB88-vdW": [0.0, 0.0, 0.0], "RPBE": [0.0, -0.1, -0.3], "range": [0.0, 0.1, 0.3], "range_without_RPBE": [0.0, 0.0, 0.0]}}}, "in_rev-vdW-DF2": {"apart": {"SiH3OCH(CH3)2*": "O to 1 Ti; Si to 2 Ti; H to 1 Ti", "SiH2OCH(CH3)2*": "O to 1 Ti; Si to 3 Si and 2 Ti; H to 1 Ti", "H*": "H to 2 Ti"}, "along_the_path": {"before": {"eV_against_the_top_on_the_structures_mesh": -0.01, "parting_Si12–H14_Å": 1.74, "bonded": "O to 1 Ti; Si to 2 Ti; H to 1 Ti"}, "top": {"eV_against_the_top_on_the_structures_mesh": 0.0, "parting_Si12–H14_Å": 1.88, "bonded": "O to 1 Ti; Si to 2 Ti; H to 1 Ti"}, "after": {"eV_against_the_top_on_the_structures_mesh": -0.08, "parting_Si12–H14_Å": 2.5, "bonded": "O to 1 Ti; Si to 2 Ti; H to 1 Si and 1 Ti"}}, "at_the_top": {"bonds_to_the_slab_Å": {"O11–Ti(s)": [1.99], "Si12–Ti(s)": [2.58, 2.86], "H14–Ti(s)": [1.84]}, "own_bonds_Å": {"C1–C5": 1.52, "C5–C7": 1.52, "C5–O11": 1.47, "O11–Si12": 1.82, "Si12–H13": 1.5, "Si12–H14": 1.88, "Si12–H15": 1.51}, "bader_charge_e": -0.7, "bader_charges_e": {"C1": 0.02, "C5": 0.44, "C7": 0.02, "O11": -1.31, "Si12": 1.82}, "work_function_eV": {"clean": 4.38, "with_it": 3.94}, "d_band_centre_of_the_bonded_atoms_when_clean_eV": 1.09, "largest_move_of_a_slab_atom_Å": 0.25, "wavenumbers_cm-1": "216i 36 60 84 101 141 178 231 237 267 314 392 415 418 482 515 559 759 813 854 892 908 916 921 1084 1126 1161 1313 1337 1352 1366 1395 1425 1426 1438 1449 2034 2075 2930 2934 2939 3003 3011 3018 3022", "structure_Å": "C1 0.00 0.00 3.38; H2 0.90 -0.62 3.22; H3 0.07 0.47 4.38; H4 -0.02 0.80 2.63; C5 -1.26 -0.84 3.29; H6 -1.23 -1.65 4.05; C7 -2.54 -0.04 3.44; H8 -2.58 0.77 2.70; H9 -2.58 0.41 4.45; H10 -3.42 -0.68 3.31; O11 -1.27 -1.53 1.99; Si12 -0.90 -3.30 1.86; H13 0.22 -3.35 2.86; H14 -0.40 -4.93 1.07; H15 -2.12 -3.81 2.60; Ti(s) -1.42 -1.15 0.04; Ti(s) -0.53 -4.09 -0.56"}}, "run_times": ["a search for a fragment's poses with the learned potential PET-MAD (87 atoms): 1,244 s on 16 vCPUs (Intel Xeon).", "a search for a step's saddles with the learned potential PET-MAD (87 atoms): 389 s on 16 vCPUs (Intel Xeon).", "rev-vdW-DF2 search for a saddle and its ends in our DFT code, with the learned potential PET-MAD choosing the steps, 2 runs (87 atoms): 274 to 838 s each on 16 vCPUs (AMD EPYC, Intel Xeon).", "rev-vdW-DF2 relaxation of a slab in our DFT code (72 atoms): 31 s on 16 vCPUs (AMD EPYC).", "rev-vdW-DF2 single point on a slab in our DFT code, with a search for lower electronic states, 3 runs (72 to 87 atoms): 14 to 587 s each on 16 vCPUs (AMD EPYC, Intel Xeon).", "r²SCAN+rVV10 single point on a slab in our DFT code, with a search for lower electronic states, 2 runs (72 to 87 atoms): 104 to 148 s each on 16 vCPUs (AMD EPYC, Intel Xeon).", "optB88-vdW single point on a slab in our DFT code, with a search for lower electronic states, 2 runs (72 to 87 atoms): 31 to 55 s each on 16 vCPUs (AMD EPYC, Intel Xeon).", "RPBE single point on a slab in our DFT code, with a search for lower electronic states, 2 runs (72 to 87 atoms): 40 to 63 s each on 16 vCPUs (Intel Xeon).", "searches for saddles and their ends with a learned potential, and not DFT (87 atoms): 20 s on one shared H100.", "rev-vdW-DF2 force constants of an adsorbate by finite differences in our DFT code, 3 runs (87 atoms): 328 to 542 s each on 16 vCPUs (AMD EPYC)."]}